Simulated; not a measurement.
{"formula": "Ba4AgTi3O12", "space_group": "Im-3m", "property": "plasma frequency and Fermi velocity", "method": {"name": "r²SCAN", "program": "The DFT code and BoltzTraP2 26.3.1", "known_error": "In our tests on 28 metals, its plasma frequencies missed the measured ones by 13% in the median and were mostly too high, most of all in the magnets Fe and FeSn, at 1.7 and 2.6 times the measured."}, "notes": ["BoltzTraP2 interpolated the bands from 220 irreducible k-points. The sums over the Fermi surface are at 300 K, without spin–orbit coupling. The plasma frequency is Drude's, unscreened. All electrons are taken to have one mean free path λ, which isn't calculated. Correlations that make electrons heavier are left out."], "caution": "The crystal's structure or ground state is in some doubt; see the notes after the results.", "values": {"plasma_frequency_eV": 2.61, "rms_fermi_velocity_1e5_m_per_s": 4.5, "resistivity_times_mean_free_path_1e-16_ohm_m2": 34.6}, "structure": {"cell": {"a": 8.056}, "sites": [["Ag", "2a", 0, 0, 0], ["Ba", "8c", 0.25, 0.25, 0.25], ["Ti", "6b", 0, 0.5, 0.5], ["O", "12d", 0.25, 0, 0.5], ["O", "12e", 0.2607, 0, 0]], "relaxed_in": "r²SCAN", "starting_structure": "a calculated one from the Alexandria database"}, "ground_state": {"method": "r²SCAN", "program": "dft", "energy_above_hull_meV_per_atom": 66, "magnetic_order": "none"}, "notes_on_the_results": {"notes": ["On their own k-mesh, these sums have 0.17 states per eV and atom at the Fermi level.", "The remaining notes are on the crystal's structure and ground state.", "The ground state's Fermi level lies about 1.0 eV below a gap of about 1.9 eV, with 3 holes between them for every 20 atoms.", "By the formula's charges, there are holes on its Ag or its anions, which r²SCAN may spread too far. So the real crystal may have moments or a gap, as most other salts with such holes do in our calculations."]}, "run_times": {"this_property": ["r²SCAN single point with band energies (20 atoms, 6×6×6 k-mesh, bands at 20 k-points): 21 s on 4 vCPUs (Intel Xeon).", "r²SCAN single point with band energies, 6 runs (20 atoms, 6×6×6 k-mesh): from 9 s (bands at 220 k-points) to 59 s (bands at 320 k-points) on 16 vCPUs, summing to 2.9 min.", "BoltzTraP2, band interpolation and Boltzmann transport, 4 runs (20 atoms, 7 bands): from 4 s (20 irreducible k-points) to 6 s (220 irreducible k-points) on 4 vCPUs (AMD EPYC), summing to 18 s.", "Together these used 49 vCPU-minutes."]}}